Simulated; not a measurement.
{"formula": "LaRh2Si", "space_group": "Cmcm", "property": "relaxed structure and formation energy", "method": {"name": "r²SCAN", "program": "dft", "known_error": "On alloys and other crystals with few anions or none in our tests, it missed measured formation enthalpies by 0.05 eV per atom and volumes by 1.5% on average. Its competing phases and elements may have used one too. Put on one zero, their energies agreed within 0.13 meV per atom in nine of ten, but about one magnetic run in fifty ended in another state."}, "notes": ["A learned potential took the relaxation's first steps, and DFT finished it. No distortion of lower symmetry was looked for, except any that an order of spins or orbitals brings, so the crystal may be unstable against one.", "The hull is built from a list of measured and predicted phases of these elements, in the same method. Most of those were relaxed by a learned potential and then loosely by DFT, which in a few left the potential's cell as it was.", "In our tests the cohesive energies of 22 transition metals missed by 0.4 eV per atom on average, and a compound carries its elements' errors in proportion.", "The states at the Fermi level are averaged over about 0.1 eV.", "A label such as Rh1 counts that element's sites, in the structure's order.", "The formation energy is relative to double hcp La, fcc Rh and diamond Si."], "caution": "Some of these results are doubtful; see the notes after them.", "structure": {"cell": {"a": 4.096, "b": 17.99, "c": 4.091}, "sites": [["La", "4c", 0, 0.0971, 0.25], ["Rh", "4c", 0, 0.4509, 0.25], ["Rh", "4c", 0, 0.7506, 0.25], ["Si", "4c", 0, 0.3189, 0.25]], "relaxed_in": "r²SCAN", "before_relaxation": {"source": "a guess, made by putting other elements into another crystal's structure, and relaxing or resizing it with learned potentials", "space_group": "Cmcm", "cell": {"a": 4.081, "b": 18.01, "c": 4.084}, "sites": [["La", "4c", 0, 0.0958, 0.25], ["Rh", "4c", 0, 0.4491, 0.25], ["Rh", "4c", 0, 0.7499, 0.25], ["Si", "4c", 0, 0.3184, 0.25]]}}, "values": {"formation_energy_eV_per_atom": -1.071, "energy_above_hull_meV_per_atom": 0, "cohesive_energy_eV_per_atom": 5.94, "band_gap_eV": 0.0, "states_at_fermi_level_per_eV_per_atom": 0.4, "unenhanced_sommerfeld_coefficient_mJ_per_K2_per_mol_of_atoms": 0.95, "density_g_per_cm3": 8.22, "volume_Å3_per_atom": 18.84, "magnetic_order": "none", "dimensions_of_bonding": 3, "is_polar": false, "nearest_neighbours_Å": {"Rh–Si": 2.37, "La–Rh": 3.02}, "neighbours": {"La": "10 Rh at 3.02 to 3.44 Å and 4 Si at 3.26 Å", "Rh1": "1 Si at 2.37 Å, 2 Rh at 2.70 Å and 6 La (4 at 3.02 and 2 at 3.33 Å)", "Rh2": "4 Si (2 at 2.39 and 2 at 2.40 Å), 4 Rh at 2.89 Å and 4 La (2 at 3.42 and 2 at 3.44 Å)", "Si": "5 Rh (1 at 2.37, 2 at 2.39 and 2 at 2.40 Å) and 4 La at 3.26 Å"}, "shortest_distances_of_other_pairs_Å": {"Si–Si": 3.81}, "lowest_mixture_of_other_formulas": [{"formula": "LaRh3Si2", "space_group": "Imma", "share_of_atoms": 0.75, "formation_energy_eV_per_atom": -1.118, "structure_is_from": "the Materials Project"}, {"formula": "LaRh", "space_group": "P6_3/mmc", "share_of_atoms": 0.25, "formation_energy_eV_per_atom": -0.812, "structure_is_from": "Alexandria"}], "energy_above_that_mixture_meV_per_atom": -30}, "notes_on_the_results": {"notes": ["Learned potentials relaxed some other structures of this formula and put them higher, and DFT didn't calculate them, so one may still be lower. The nearest is in space group P6_3/mmc, and is estimated to lie about 55 meV per atom higher.", "The relaxed crystal is itself among the listed phases, one built by analogy with a form of CeRh₂Si.", "No lower state came from starting with parallel or opposed spins."]}, "run_times": {"relaxation_and_ground_state": ["The learned potential PET-MAD, first guess at the structure, which DFT may not use (8 atoms): 10 s on 4 vCPUs (Intel Xeon).", "r²SCAN single point, 8 runs (8 atoms): from 13 s (200 k-points, light settings) to 32 s (200 k-points, spin-polarised, light settings) on 4 vCPUs (AMD EPYC), summing to 2.7 min.", "r²SCAN single point, 4 runs (16 atoms, spin-polarised, light settings): from 13 s (100 k-points) to 15 s (120 k-points) on 16 vCPUs (AMD EPYC), summing to 56 s.", "r²SCAN relaxation (8 atoms, 270 k-points, 5 steps): 9 s on 16 vCPUs (AMD EPYC).", "r²SCAN single point with band energies (8 atoms, 320 k-points, bands at 254 k-points): 10 s on 16 vCPUs (AMD EPYC).", "Together these used 32 vCPU-minutes."]}}